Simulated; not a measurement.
{"formula": "Zr3RhPd2Al3", "space_group": "P-62m", "property": "electron–phonon coupling and superconductivity", "method": {"name": "An attempt at harmonic phonons and their coupling to the electrons by linear response in r²SCAN, without spin–orbit coupling", "program": "dft", "known_error": "In our tests, several metals that have been made had an imaginary phonon in PBEsol, and of the 48 that didn't, three had one in r²SCAN."}, "structure": {"cell": {"a": 7.042, "c": 3.68}, "sites": [["Zr", "3f", 0.4058, 0, 0], ["Rh", "1a", 0, 0, 0], ["Pd", "2d", "1/3", "2/3", 0.5], ["Al", "3g", 0.7505, 0, 0.5]], "relaxed_in": "r²SCAN", "starting_structure": "a calculated one from the Open Quantum Materials Database"}, "values": {"electron_phonon_coupling_lambda": null, "superconducting_temperature_K": null}, "ground_state": {"method": "r²SCAN", "program": "dft", "energy_above_hull_meV_per_atom": 16, "magnetic_order": "none"}, "notes_on_the_results": {"notes": ["No value is given. In r²SCAN it has an imaginary harmonic phonon, of 10.6i meV at q = (0.5, 0, 0.5) in the reciprocal axes of the cell that is given. The crystal may distort, or be held by its atoms' own motion, or the functional may be wrong. In that phonon, Al has 54% of the atoms' mean square displacement and Rh 42%. That displacement is 56% in the plane of a and b and 44% along c. Of the mean square motion between Al and its nearest neighbours (Pd and Rh), 10% is along the bonds and the rest across them. For the linear response, the crystal was first relaxed again in r²SCAN, where its volume is the same and its cell's proportions change by 2%."]}, "run_times": {"this_property": ["r²SCAN single point, 2 runs (9 atoms): 15 s (96 k-points) and 23 s (686 k-points) on 4 vCPUs (Intel Xeon).", "r²SCAN relaxation (9 atoms, 270 k-points, 5 steps): 28 s on 4 vCPUs (Intel Xeon).", "r²SCAN DFPT electron–phonon coupling with its ground state, Boltzmann resistivity and Eliashberg equations, stopped early after an imaginary phonon (9 atoms, 128 k-points, 16-point q-mesh): 2.0 min on 60 vCPUs (AMD EPYC).", "Together these used 2.0 vCPU-hours."]}}